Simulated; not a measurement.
{"formula": "Hf3GaC", "space_group": "Cmcm", "property": "shifts of the vibrations at Γ with pressure", "method": {"name": "harmonic modes at Γ, from force constants by perturbation theory in r²SCAN, in cells with 2% less and more volume, with the shape and atoms relaxed", "program": "The DFT code, with our own scripts for the modes and their slopes", "known_error": "In our only test on a metal, Sb, the slope was nearly twice the measured one, while in 14 insulators without moments, half of 62 measured slopes, all under 10 cm⁻¹ per GPa, were met within 0.4."}, "notes": ["A Grüneisen parameter is −d ln ν/d ln V, and a slope is that times the frequency over the bulk modulus, both at zero pressure and 0 K.", "In our tests, two codes' Grüneisen parameters differed by up to 0.15 for lines above 170 cm⁻¹, and mostly by up to 0.4 for those from 90 to 150, and none under 90 was compared. For a line near 90 cm⁻¹ that pressure softens fast, they were −5.9 and −4.4.", "In our tests on 20 non-magnetic metals in r²SCAN, 1.5 times the k-points along each axis changed the highest line's Grüneisen parameter by 3% or less in 18, and by 10 and 14% in the other two.", "The k-points can move a metal's low modes far: in our tests a denser mesh raised one by half in one metal, and made a large imaginary one real in another.", "The values leave out spin–orbit coupling."], "caution": "Some of these results are doubtful; see the notes after them.", "structure": {"cell": {"a": 3.366, "b": 11.342, "c": 8.88}, "sites": [["Hf", "4c", 0, 0.0477, 0.25], ["Hf", "8f", 0, 0.371, 0.046], ["Ga", "4c", 0, 0.748, 0.25], ["C", "4a", 0, 0, 0]], "relaxed_in": "r²SCAN", "starting_structure": "a calculated one, made by putting other elements into a structure from the Materials Project or the Crystallography Open Database and relaxing it with the learned potential PET-OMat"}, "values": {"highest_mode_slope_cm-1_per_GPa": 4.7, "highest_mode_gruneisen_parameter": 1.22, "least_gruneisen_parameter_of_modes_from_50_cm-1": 0.9, "modes": [{"frequency_cm-1": 90, "symmetry": "B1u", "allowed_in": "infrared", "gruneisen_parameter": 0.9, "slope_cm-1_per_GPa": 0.5, "kinetic_energy_and_motion": "Hf 94%"}, {"frequency_cm-1": 91, "symmetry": "Ag", "allowed_in": "Raman", "gruneisen_parameter": 1.9, "slope_cm-1_per_GPa": 1.1, "kinetic_energy_and_motion": "Hf 100%"}, {"frequency_cm-1": 99, "symmetry": "Au", "allowed_in": "neither Raman nor infrared", "gruneisen_parameter": 1.1, "slope_cm-1_per_GPa": 0.7, "kinetic_energy_and_motion": "Hf 98%"}, {"frequency_cm-1": 107, "symmetry": "B1g", "allowed_in": "Raman", "gruneisen_parameter": 0.9, "slope_cm-1_per_GPa": 0.6, "kinetic_energy_and_motion": "Hf 79%, Ga 21%"}, {"frequency_cm-1": 119, "symmetry": "Ag", "allowed_in": "Raman", "gruneisen_parameter": 0.9, "slope_cm-1_per_GPa": 0.7, "kinetic_energy_and_motion": "Hf 70%, Ga 30%"}, {"frequency_cm-1": 120, "symmetry": "B2u", "allowed_in": "infrared", "gruneisen_parameter": 1.6, "slope_cm-1_per_GPa": 1.2, "kinetic_energy_and_motion": "Hf 97%"}, {"frequency_cm-1": 122, "symmetry": "B3g", "allowed_in": "Raman", "gruneisen_parameter": 1.1, "slope_cm-1_per_GPa": 0.9, "kinetic_energy_and_motion": "Hf 94%"}, {"frequency_cm-1": 130, "symmetry": "B2u", "allowed_in": "infrared", "gruneisen_parameter": 1.0, "slope_cm-1_per_GPa": 0.8, "kinetic_energy_and_motion": "Hf 94%"}, {"frequency_cm-1": 131, "symmetry": "B2g", "allowed_in": "Raman", "gruneisen_parameter": 1.8, "slope_cm-1_per_GPa": 1.5, "kinetic_energy_and_motion": "Hf 100%"}, {"frequency_cm-1": 137, "symmetry": "B3g", "allowed_in": "Raman", "gruneisen_parameter": 1.8, "slope_cm-1_per_GPa": 1.6, "kinetic_energy_and_motion": "Hf 92%"}, {"frequency_cm-1": 137, "symmetry": "B1g", "allowed_in": "Raman", "gruneisen_parameter": 1.5, "slope_cm-1_per_GPa": 1.3, "kinetic_energy_and_motion": "Hf 99%"}, {"frequency_cm-1": 143, "symmetry": "B1u", "allowed_in": "infrared", "gruneisen_parameter": 0.9, "slope_cm-1_per_GPa": 0.9, "kinetic_energy_and_motion": "Hf 92%"}, {"frequency_cm-1": 146, "symmetry": "B3u", "allowed_in": "infrared", "gruneisen_parameter": 1.0, "slope_cm-1_per_GPa": 0.9, "kinetic_energy_and_motion": "Hf 99%"}, {"frequency_cm-1": 168, "symmetry": "B3g", "allowed_in": "Raman", "gruneisen_parameter": 1.5, "slope_cm-1_per_GPa": 1.6, "kinetic_energy_and_motion": "Hf 58%, Ga 42%"}, {"frequency_cm-1": 170, "symmetry": "B3u", "allowed_in": "infrared", "gruneisen_parameter": 1.85, "slope_cm-1_per_GPa": 2.0, "kinetic_energy_and_motion": "Ga 88%"}, {"frequency_cm-1": 172, "symmetry": "B1g", "allowed_in": "Raman", "gruneisen_parameter": 1.96, "slope_cm-1_per_GPa": 2.2, "kinetic_energy_and_motion": "Ga 79%, Hf 21%"}, {"frequency_cm-1": 181, "symmetry": "Ag", "allowed_in": "Raman", "gruneisen_parameter": 1.52, "slope_cm-1_per_GPa": 1.8, "kinetic_energy_and_motion": "Hf 86%"}, {"frequency_cm-1": 194, "symmetry": "B2u", "allowed_in": "infrared", "gruneisen_parameter": 1.76, "slope_cm-1_per_GPa": 2.2, "kinetic_energy_and_motion": "Ga 81%, Hf 19%"}, {"frequency_cm-1": 199, "symmetry": "B1u", "allowed_in": "infrared", "gruneisen_parameter": 1.99, "slope_cm-1_per_GPa": 2.5, "kinetic_energy_and_motion": "Ga 79%, Hf 21%"}, {"frequency_cm-1": 204, "symmetry": "Ag", "allowed_in": "Raman", "gruneisen_parameter": 1.73, "slope_cm-1_per_GPa": 2.3, "kinetic_energy_and_motion": "Ga 56%, Hf 44%"}, {"frequency_cm-1": 208, "symmetry": "B3g", "allowed_in": "Raman", "gruneisen_parameter": 1.71, "slope_cm-1_per_GPa": 2.3, "kinetic_energy_and_motion": "Hf 56%, Ga 44%"}, {"frequency_cm-1": 538, "symmetry": "B1u", "allowed_in": "infrared", "gruneisen_parameter": 1.23, "slope_cm-1_per_GPa": 4.2, "kinetic_energy_and_motion": "C 97%; stretches Hf–C"}, {"frequency_cm-1": 548, "symmetry": "B2u", "allowed_in": "infrared", "gruneisen_parameter": 1.13, "slope_cm-1_per_GPa": 4.0, "kinetic_energy_and_motion": "C 97%; stretches Hf–C"}, {"frequency_cm-1": 557, "symmetry": "B1u", "allowed_in": "infrared", "gruneisen_parameter": 1.22, "slope_cm-1_per_GPa": 4.4, "kinetic_energy_and_motion": "C 97%; stretches Hf–C"}, {"frequency_cm-1": 577, "symmetry": "Au", "allowed_in": "neither Raman nor infrared", "gruneisen_parameter": 1.21, "slope_cm-1_per_GPa": 4.5, "kinetic_energy_and_motion": "C 98%; stretches Hf–C"}, {"frequency_cm-1": 583, "symmetry": "B3u", "allowed_in": "infrared", "gruneisen_parameter": 1.16, "slope_cm-1_per_GPa": 4.4, "kinetic_energy_and_motion": "C 98%; stretches Hf–C"}, {"frequency_cm-1": 597, "symmetry": "B2u", "allowed_in": "infrared", "gruneisen_parameter": 1.22, "slope_cm-1_per_GPa": 4.7, "kinetic_energy_and_motion": "C 100%; stretches Hf–C"}], "bulk_modulus_GPa": 155, "percent_change_of_axes_for_1_percent_of_volume": {"a": 0.29, "b": 0.43, "c": 0.29}}, "ground_state": {"method": "r²SCAN", "program": "dft", "energy_above_hull_meV_per_atom": 0, "magnetic_order": "none"}, "notes_on_the_results": {"notes": ["If it's really a metal, free electrons largely hide the infrared lines.", "A separate calculation of its harmonic spectrum, by frozen waves, found no imaginary mode at its own wavevectors."]}, "run_times": {"this_property": ["r²SCAN relaxation in a fixed cell, 6 runs (10 atoms, 576 k-points): from 18 s (1 step) to 34 s (2 steps) on 16 vCPUs (Intel Xeon), summing to 2.6 min.", "r²SCAN DFPT Γ-point phonons with their ground state, 3 runs (10 atoms, 576 k-points): 22 to 40 min each on 16 vCPUs, summing to 88 min.", "Together these used 24 vCPU-hours."]}}